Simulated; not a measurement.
{"formula": "YGaO3", "space_group": "Pnma", "property": "point defect", "of": {"defect": "interstitial Ga"}, "method": {"name": "r²SCAN supercell at one k-point, searched from several starting structures in PBEsol, relaxed in VASP, given its energies by single points in our DFT code, corrected for its size, and set against HSE06's band edges", "program": "VASP 6.6.1 for the supercells' structures, with our DFT code for their energies, our DFT code for the band edges and the permittivity, and pydefect 0.10.1 for the correction", "known_error": "This sort of defect wasn't checked systematically, but donors' levels deeper than 0.1 eV were 0.4 eV from measured ones on average, and anion vacancies' 0.6 eV; formation energies were 0.5 eV off for Schottky and Frenkel pairs, nearly all in halides, and a like calculation of neutral oxygen vacancies was 0.8 eV off. All those tests but the oxygen vacancies' had VASP's energies for the supercells, and not our DFT code's. The cells weren't relaxed again in our DFT code, which would usually change the energies only slightly. A capture's relaxation and emission peak are more sensitive to that."}, "notes": ["Charges from +3 to +1 were calculated, in a supercell of 80 atoms whose images lie 10.5 Å apart. There, at one mean-value k-point, away from Γ, VASP relaxed eight defect structures with PBEsol, and then, with r²SCAN, the best at each charge that the defect held. A relaxation stops, often at its first step in the second functional, once it is predicted to gain under 4 meV more in the first or 8 meV in the second, and that gain is counted. One that runs out of steps may have up to 50 meV left. The size correction (after Kumagai and Oba) uses a static permittivity of 17.5 to 19.9 by axis.", "Each charge's spin was chosen in PBEsol, at a k-point that splits degenerate levels, so a higher one may be the true one. Only its likeliest places were calculated, so a lower one may have been missed. Only the nearest neighbours are listed, so longer bonds may be left out. HSE06 often makes so wide a gap too narrow, by a few tenths of an eV or, in the widest, by over 2 eV, so levels may lie further from one edge or both than is given, and one just inside the true gap may be missed. The edges' error also passes into the formation energies of charged states, and of those with a shallow or localised carrier.", "The remaining notes are on the crystal's structure and ground state.", "The gap in r²SCAN is typically 20 to 30% too narrow, by our tests."], "caution": "Some of these results are doubtful; see the notes after them.", "values": {"host_band_gap_eV": 5.82, "stable_charges": [3, 2, 1, 0], "further_charges_may_be_stable": true, "transition_levels": [{"charges": "+3/+2", "above_valence_band_eV": 3.9, "below_conduction_band_eV": 1.92}, {"charges": "+2/+1", "above_valence_band_eV": 4.95, "below_conduction_band_eV": 0.87}, {"charges": "+1/0", "above_valence_band_eV": null, "below_conduction_band_eV": null}], "formation_energy_with_fermi_level_at_valence_band_top_eV": {"+3": -5.34, "+2": -1.44, "+1": 3.51, "0": null}, "formation_energy_with_fermi_level_in_mid_gap_eV": 3.38, "growth_for_these_energies": {"favours_the_defect": "most", "chemical_potentials_from_elements_at_0_K_eV": {"Ga": 0.0}, "in_equilibrium_with": ["the phases into which the crystal would decompose, in its place", "elemental Ga"]}, "opposite_growth": {"chemical_potentials_from_elements_at_0_K_eV": {"Ga": -3.82}, "in_equilibrium_with": ["the phases into which the crystal would decompose, in its place", "O₂ gas at 1000 K and 1 bar", "solid Y₂O₃ from the Materials Project"], "adds_to_formation_energy_eV": 3.82}, "unpaired_electrons": {"+3": 0, "+2": 1, "+1": 0}, "capture_of_a_carrier": {"charge_before": 2, "captures": "hole", "zero_phonon_line_eV": 3.9, "relaxation_energy_eV": 1.53, "mean_phonon_energy_meV": 55, "huang_rhys_factor": null, "classical_barrier_to_nonradiative_capture_eV": 0.91, "emission_peak_if_radiative_eV": 2.37, "emission_width_at_300_K_eV": 0.77}}, "structure": {"cell": {"a": 5.536, "b": 7.545, "c": 5.256}, "sites": [["Y", "4c", 0.0671, 0.25, 0.4821], ["Ga", "4a", 0, 0, 0], ["O", "4c", 0.4651, 0.25, 0.6057], ["O", "8d", 0.197, 0.5543, 0.6952]], "relaxed_in": "r²SCAN", "starting_structure": "a calculated one from the Materials Cloud three-dimensional crystals database, as copied in the data set Massive Atomic Diversity"}, "ground_state": {"method": "r²SCAN", "program": "our DFT code", "energy_above_hull_meV_per_atom": 31, "magnetic_order": "none"}, "notes_on_the_results": {"notes": ["Aligned by the mean electrostatic potential, HSE06's valence-band top lies 0.78 eV below r²SCAN's, and its conduction-band bottom 0.24 eV above r²SCAN's, whose gap is 4.80 eV with the supercell's settings. Unless it is said below, a deep level stays put while those edges move, so its depth changes by that edge's shift.", "The formation energies and levels are from single points in our DFT code with r²SCAN, at the same k-point, on the structures that VASP relaxed: the perfect cell's and the defect's at charges of +3, +2 and +1. The elements' energies are our DFT code's too, as the chemical potentials are. The structures, the spins, the orbitals that decide which states count, the band masses and the relaxation that follows a capture are VASP's. So are r²SCAN's own gap and band edges above, and the energy by which the perfect crystal traps a carrier, which therefore compares only roughly with the energies here.", "The level (+1/0) isn't settled: at a charge of 0, its electron might trap itself in so polar a crystal, and no distortion that would trap it was calculated. It isn't known whether the defect can turn negative.", "At a charge of +3, it has 5 O at 1.78 to 2.08 Å. At a charge of +2, with one unpaired electron and 45% of the atoms' spin on two Ga, it has 4 O at 1.83 to 1.98 Å, and one Ga atom has moved 0.8 Å away from it. At a charge of +1, it has 4 O at 1.95 to 2.32 Å, and one Y atom has moved 0.8 Å away from it.", "These energies put the crystal 31 meV per atom above its competing phases of other formulas, so it is taken as level with them, which narrows the chemical potentials' range or fixes them.", "At a charge of +2 the defect can capture a hole from the valence-band top, which frees 3.90 eV. The atoms then move, by 7.6 amu^½ Å in mass-weighted distance, and give 1.53 eV to phonons, so the emission peaks at 2.37 eV. Of that relaxation, 0.36 eV is the correction for the cell's size, mostly for the ions' polarisation beyond it. The motion and its forces are only those within the cell. By the forces that set off that motion, the phonons' mean energy is 55 meV, and so the Huang–Rhys factor is 28. That makes the band 0.68 eV wide at half its height in the cold, and 0.77 eV at 300 K. The two states' parabolas cross 0.91 eV up, which is the classical barrier to capture without light. Any error in HSE06's gap passes into these energies. Stiff modes rule the phonons' mean energy, and far softer ones the atoms' motion, so that Huang–Rhys factor can't be trusted. The hole is taken from its band's edge, though by this method it first traps itself in this crystal, by 0.55 eV, which would lower the zero-phonon line by as much. In our tests in GaN, this method's emission peaks were 0.15 to 0.9 eV too low.", "These further numbers aren't settled. With a calculated band mass of 0.47 free-electron masses, a hydrogen-like model would bind the electron at a charge of 0 by roughly 0.018 eV.", "These numbers aren't settled, and are only for information. With the Fermi level at the valence-band top, the formation energy came out at 9.31 eV or less at a charge of 0. A bound isn't a run's energy, but that of the next charge with a weakly bound carrier added.", "O₂ is taken as no richer than at 1000 K and 1 bar, and all else is at 0 K. With the Fermi level less than 1.78 eV above the valence-band top its energy is below zero, so it would form until it had pushed the Fermi level back."]}, "run_times": {"this_property": ["Our DFT code, r²SCAN single point, 5 runs: from 10 s (20 atoms, 54 k-points) to 56 s (81 atoms, 1 k-point, spin-polarised, charged cell) on 4 vCPUs, summing to 2.3 min.", "Our DFT code, HSE06 single point with band energies (20 atoms, 24 k-points, bands at 2 k-points): 43 s on 16 vCPUs (AMD EPYC).", "Our DFT code, r²SCAN single point with band energies (20 atoms, 96 k-points, bands at 4 k-points): 16 s on 4 vCPUs (AMD EPYC).", "Our DFT code, r²SCAN DFPT Γ-point phonons, permittivity and Born charges with their ground state (20 atoms, 54 k-points, further k-points of its own for the field's response): 30 s on 16 vCPUs (AMD EPYC).", "pydefect, finite-size charge corrections, 13 runs: 2 to 3 s each on 4 vCPUs (AMD EPYC), summing to 34 s.", "Its runs, timed or not, include those on the perfect crystal, and any on an element, but not those behind its hull of competing phases."]}}